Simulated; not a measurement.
{"formula": "ScIn(AsO4)2", "space_group": "I-4m2", "property": "second-order optical susceptibility", "method": {"name": "r²SCAN perturbation theory to third order, for the electrons at low frequency with the ions held", "program": "The DFT code, with our own scripts for the figures over directions", "known_error": "In our tests on 17 crystals with gaps over 1.5 eV in r²SCAN, a main entry was typically 15% from the one measured with infrared light and at worst 3 times it, in NaNO₂, and small entries were far rougher."}, "notes": ["The response has local fields but no excitons, and keeps r²SCAN's own gap, which is about 3.7 eV on its k-mesh, though a mesh can miss the band edges.", "d is half of χ⁽²⁾, in Voigt's notation with x, y and z along a, b and c. Symmetry, and Kleinman's at low frequency, gives the entries that aren't listed, and all change sign in the inverted crystal.", "A powder's d is Kurtz and Perry's root mean square over orientations, which ignores phase matching. The largest d is a size, without its sign.", "Miller's ratio is the powder's d over the cube of the mean linear susceptibility.", "The remaining notes are on the crystal's structure and ground state.", "The gap in r²SCAN is typically 20 to 30% too narrow, by our tests."], "structure": {"cell": {"a": 6.783, "c": 6.158}, "sites": [["Sc", "2a", 0, 0, 0], ["In", "2c", 0, 0.5, 0.25], ["As", "2b", 0, 0, 0.5], ["As", "2d", 0, 0.5, 0.75], ["O", "8i", 0.1831, 0, 0.6855], ["O", "8i", 0.3123, 0, 0.0701]], "relaxed_in": "r²SCAN", "starting_structure": "a calculated one from the Alexandria database"}, "values": {"powder_d_pm_per_V": 1.01, "largest_d_with_pump_and_harmonic_polarised_alike_pm_per_V": 1.37, "light_polarised_for_that_d": "at θ = 55° from z and φ = 0° from x", "d_pm_per_V": {"d31": 1.19}, "refractive_indices_for_light_polarised": {"across c": 1.89, "along c": 2.03}, "miller_ratio_pm_per_V": 0.048}, "ground_state": {"method": "r²SCAN", "program": "dft", "energy_above_hull_meV_per_atom": 15, "magnetic_order": "none"}, "run_times": {"this_property": ["r²SCAN DFPT Raman tensors and χ⁽²⁾ with their ground state (12 atoms, 3×3×3 k-mesh, 4×4×4 k-mesh for the density and further k-points of its own for the field's response): 21 s on 16 vCPUs (AMD EPYC)."]}}